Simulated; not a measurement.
{"formula": "Ba2ScO4", "space_group": "I4/mmm", "property": "magnetic ground state among collinear orders", "method": {"name": "r²SCAN", "program": "dft", "known_error": "On oxides and halides that come out as metals without a U in our tests, it told rightly whether a magnet has a net moment or is an antiferromagnet in 25 of 44, and gave moments to 32 of 38 that have no magnetic order. Its competing phases and elements may have used one too. Put on one zero, their energies agreed within 0.13 meV per atom in nine of ten, but about one magnetic run in fifty ended in another state."}, "notes": ["The moments are spins alone, and a site's is that within a sphere whose radius is about 0.4 of its atom's shortest bond.", "A label such as O1 counts that element's sites, in the structure's order.", "Without a U, r²SCAN can turn an insulating oxide or halide with moments into a metal.", "r²SCAN can give a metal moments that are too large, or that the real one lacks, and can choose the wrong order."], "caution": "Some of these results are doubtful; see the notes after them.", "values": {"magnetic_order": "ferromagnetic", "kind_of_order_is_decided_in_this_method": true, "net_moment_μB_per_formula_unit": 1.0, "magnetisation_T": 0.1, "site_moments_μB": {"O1": 0.21, "O2": 0.29}, "spin_polarisation_at_fermi_level_percent": -100, "whole_band_gap_of_the_insulating_spin_eV": 4.45, "list_of_orders": [{"order": "parallel spins", "energy_meV_per_magnetic_atom": 0}, {"order": "spins opposed in none of the O1–O1 pairs at 2.95 Å and all of the O2–O2 pairs at 3.82 Å", "energy_meV_per_magnetic_atom": 5.1}, {"order": "spins opposed in all of the O1–O1 pairs at 2.95 Å (0.2 μB on only half of the O)", "energy_meV_per_magnetic_atom": 13.8}]}, "structure": {"cell": {"a": 4.175, "c": 13.335}, "sites": [["Ba", "4e", 0, 0, 0.3579], ["Sc", "2a", 0, 0, 0], ["O", "4c", 0, 0.5, 0], ["O", "4e", 0, 0, 0.1591]], "relaxed_in": "r²SCAN", "starting_structure": "a calculated one from the Open Quantum Materials Database"}, "ground_state": {"method": "r²SCAN", "program": "dft", "energy_above_hull_meV_per_atom": 57}, "notes_on_the_results": {"notes": ["By their coarse meshes of k-points, the list's energies can be several meV off.", "The polarisation is averaged over about 0.1 eV, and is negative since it favours the minority spin.", "This is the lowest state found from 12 collinear starts. The list's distances and energies, per O, are from rougher runs with fewer k-points, on the structure relaxed from parallel spins. With the full k-points, and relaxed only where that promised a gain, the best other state lies 5.2 meV per O higher. The list leaves out further states, from +14.6 up.", "It is a half-metal, with its gap in the majority spin."]}}